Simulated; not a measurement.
{"formula": "C6H20N2O9Pt", "space_group": "P-1", "property": "effective masses", "method": {"name": "r²SCAN+rVV10 without spin–orbit coupling or phonons, as the bare bands' conductivity masses, averaged over each edge's carriers at 300 K", "program": "The DFT code and BoltzTraP2 26.3.1"}, "notes": ["A carrier's mass is the harmonic mean over directions.", "The distance to the next band is the least at one k-point, among the states within 0.1 eV of the edge.", "A density-of-states mass gives the effective density of states at 300 K, and can lie under the conductivity mass where a band isn't parabolic.", "Spin–orbit coupling on its heavy atoms can change the masses markedly.", "Values are capped at 50 mₑ. A heavier mass is only rough, and the interpolation's noise can make it far too light.", "Coordinates of k are in the reciprocal axes of the conventional cell.", "The remaining notes are on the crystal's structure and ground state.", "In a crystal of molecules, the gap in r²SCAN+rVV10 was typically 35 to 45% narrower than by G₀W₀ in our tests."], "caution": "Some of these results are doubtful; see the notes after them.", "values": {"electron_mass_mₑ": 38, "electron_masses_by_direction_mₑ": {"at 5° from a": 19, "at 12° from b": 49, "at 12° from the normal to the ab plane": "over 50"}, "electron_density_of_states_mass_mₑ": 15, "effective_density_of_conduction_states_at_300_K_per_cm3": 1.5e+21, "conduction_bottom_at": "zone-boundary point k = (0, 0.5, 0)", "distance_to_the_next_conduction_band_eV": 0.01, "hole_mass_mₑ": 42, "hole_masses_by_direction_mₑ": {"along b": 15, "at 5° from a": "over 50", "at 4° from the normal to the ab plane": "over 50"}, "hole_density_of_states_mass_mₑ": 16, "effective_density_of_valence_states_at_300_K_per_cm3": 1.6e+21, "valence_top_at": "zone-boundary point k = (0, 0.5, −0.5)", "distance_to_the_next_valence_band_eV": 0.05}, "structure": {"cell": {"a": 5.937, "b": 9.578, "c": 11.175, "alpha": 99.39, "beta": 98.42, "gamma": 87.33}, "sites": [["N", "2i", 0.1085, 0.1636, 0.4574], ["N", "2i", 0.2679, 0.6456, 0.5949], ["H", "2i", 0.0351, 0.3832, 0.9172], ["H", "2i", 0.0441, 0.0946, 0.3819], ["H", "2i", 0.1389, 0.3905, 0.6834], ["H", "2i", 0.1957, 0.2401, 0.4296], ["H", "2i", 0.1303, 0.6598, 0.9013], ["H", "2i", 0.1567, 0.4475, 0.3281], ["H", "2i", 0.1231, 0.0772, 0.1261], ["H", "2i", 0.2079, 0.5114, 0.1239], ["H", "2i", 0.1525, 0.1508, 0.0193], ["H", "2i", 0.1736, 0.5552, 0.5857], ["H", "2i", 0.2167, 0.1003, 0.509], ["H", "2i", 0.2279, 0.3082, 0.2395], ["H", "2i", 0.2548, 0.9645, 0.8216], ["H", "2i", 0.2526, 0.7074, 0.6774], ["H", "2i", 0.2841, 0.8751, 0.0283], ["H", "2i", 0.3784, 0.5627, 0.9475], ["H", "2i", 0.3552, 0.9206, 0.6303], ["H", "2i", 0.4393, 0.6204, 0.6], ["H", "2i", 0.4576, 0.2186, 0.9302], ["H", "2i", 0.4917, 0.8807, 0.8395], ["Pt", "2i", 0.1592, 0.7567, 0.458], ["C", "2i", 0.0861, 0.8492, 0.2159], ["C", "2i", 0.1501, 0.6096, 0.0904], ["C", "2i", 0.2545, 0.6421, 0.9797], ["C", "2i", 0.2671, 0.745, 0.1738], ["C", "2i", 0.3577, 0.778, 0.0574], ["C", "2i", 0.4575, 0.6951, 0.2655], ["O", "2i", -0.005, 0.5807, 0.3714], ["O", "2i", 0.0244, 0.0822, 0.8611], ["O", "2i", 0.036, 0.87, 0.3248], ["O", "2i", 0.2079, 0.1532, 0.1062], ["O", "2i", 0.2581, 0.361, 0.3218], ["O", "2i", 0.3457, 0.8845, 0.7869], ["O", "2i", 0.3337, 0.9257, 0.543], ["O", "2i", 0.3646, 0.3472, 0.7754], ["O", "2i", 0.4352, 0.6859, 0.3772]], "relaxed_in": "r²SCAN+rVV10", "starting_structure": "a measured one from the Crystallography Open Database"}, "ground_state": {"method": "r²SCAN+rVV10", "program": "dft", "energy_above_hull_meV_per_atom": 150, "magnetic_order": "none"}, "notes_on_the_results": {"notes": ["Electrons, whose edge lies at the zone-boundary point k = (0, 0.5, 0): 18.9 mₑ at 5° from a, 48.8 at 12° from b and 160 at 12° from the normal to the ab plane, with a harmonic mean of 37.7. Their density-of-states mass, with all bands and valleys, is 15.2 mₑ. At the edge's own wavevector, the next band lies 0.09 eV higher. Among the states within 0.1 eV of the edge, that vertical distance falls to about 0.01 eV.", "The valence band comes within 0.02 eV of its top at the zone-boundary point k = (0, 0.5, 0) too.", "Holes, whose edge lies at the zone-boundary point k = (0, 0.5, −0.5): 14.9 mₑ along b, 280 at 5° from a and 2400 at 4° from the normal to the ab plane, with a harmonic mean of 42.2. Their band comes within 0.02 eV of that edge at the zone-boundary point k = (0, 0.5, 0), where the gap counts as direct. Their density-of-states mass, with all bands and valleys, is 16.2 mₑ. At the edge's own wavevector, the next band lies 0.17 eV lower. Among the states within 0.1 eV of the edge, that vertical distance falls to about 0.05 eV.", "A check of the slopes at some points suggests that the interpolation makes the electrons about 9% too heavy.", "The remaining notes are on the crystal's structure and ground state.", "The crystal's relaxation moved far from the starting structure."], "on_the_method": {"known_error": "We have no test on crystals of molecules or on bands as narrow as its electrons' and holes', whose masses depend strongly on the functional, and whose real carriers often hop as small polarons."}}, "run_times": {"this_property": ["r²SCAN+rVV10 single point with band energies, 4 runs (76 atoms, 16 k-points): from 11 s (bands at 43 k-points) to 2.8 min (bands at 320 k-points) on 16 vCPUs, summing to 4.6 min.", "BoltzTraP2, band interpolation and Boltzmann transport (76 atoms, 6 bands, 53 irreducible k-points): 2 s on 4 vCPUs (Intel Xeon).", "Together these used 74 vCPU-minutes."]}}